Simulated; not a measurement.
{"formula": "Cs3CeNp2Se6", "space_group": "C2/m", "property": "a calculation that gave no result", "of": {"calculation": "relaxation and ground state"}, "method": {"name": "r²SCAN+rVV10", "program": "dft"}, "structure": {"left_out_as_possibly_compressed": true, "relaxed_in": null, "starting_structure": "a calculated one from the Alexandria database"}, "notes_on_the_results": {"notes": ["The electrons settled in another state when the bands were calculated."]}, "run_times": {"relaxation_and_ground_state": ["The learned potential PET-OMat, first guess at the structure, which DFT may not use (12 atoms): 11 s on 4 vCPUs (AMD EPYC).", "r²SCAN+rVV10 single point (12 atoms, 3×3×3 k-mesh, spin-polarised): 5.4 min on 4 vCPUs (Intel Xeon).", "r²SCAN+rVV10 single point, 23 runs (spin-polarised): from 87 s (12 atoms, 48 k-points, light settings) to 31 min (24 atoms, 60 k-points) on 16 vCPUs, summing to 2.7 h.", "r²SCAN+rVV10 relaxation (12 atoms, 48 k-points, spin-polarised, 5 steps): 4.2 min on 16 vCPUs (Intel Xeon).", "r²SCAN+rVV10 relaxation, 4 runs (spin-polarised): from 3.9 min (12 atoms, 100 k-points, 3 steps) to 36 min (24 atoms, 48 k-points, 4 steps) on 32 vCPUs, summing to 72 min.", "r²SCAN+rVV10 relaxation, with its SCF unconverged, 3 runs (spin-polarised): from 3.1 min (12 atoms, 100 k-points) to 7.0 min (24 atoms, 24 k-points) on 16 vCPUs, summing to 14 min.", "r²SCAN+rVV10 single point with band energies, with its SCF unconverged (24 atoms, 48 k-points, bands at 76 k-points, spin-polarised): 14 min on 16 vCPUs (Intel Xeon).", "r²SCAN+rVV10 single point with band energies, 2 runs (24 atoms, 48 k-points, bands at 76 k-points, spin-polarised): 24 to 31 min each on 32 vCPUs (Intel Xeon).", "r²SCAN+rVV10 single point with band energies, 2 runs (24 atoms, 48 k-points, bands at 76 k-points, spin-polarised): 17 to 27 min each on 16 vCPUs (Intel Xeon).", "Together these used 133 vCPU-hours."]}}